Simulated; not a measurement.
{"formula": "PbOsO3", "space_group": "Fd-3m", "property": "Bader charges", "method": {"name": "r²SCAN, with Bader's analysis of the density", "program": "our DFT code", "known_error": "In our tests on over 100 crystals, our DFT code's and VASP's mean charges of an element differed by 0.01 e in the median, and by about 0.3 e at most, in perchlorates, where our DFT code's match a calculation with all the electrons."}, "notes": ["Sites are numbered by element in the order of the structure's list, and are given only where an element's atoms differ by 0.05 e or more.", "A range is over the atoms of one site, which the magnetic order or its distortion makes unlike.", "A Bader charge is not an oxidation state: in a salt it's usually smaller, and in an alloy it also counts how the atoms share the space.", "Our own script averages the atoms' charges, and gives any maximum of the density on a bond between two like atoms of a non-metal or metalloid to those atoms.", "Electrons between the atoms, as in an electride, count as an atom's unless the density has a maximum there.", "The values leave out spin–orbit coupling.", "The remaining notes are on the crystal's structure and ground state.", "Without a U, r²SCAN can turn an insulating oxide or halide with moments into a metal.", "The magnetic orders were compared without spin–orbit coupling, which is strong on Os, and can change which is lowest.", "r²SCAN can give a metal moments that are too large, or that the real one lacks, and can choose the wrong order."], "caution": "The crystal's structure or ground state is in some doubt; see the notes after the results.", "structure": {"origin_choice": 2, "cell": {"a": 10.342}, "sites": [["Pb", "16c", 0, 0, 0], ["Os", "16d", 0.5, 0.5, 0.5], ["O", "48f", 0.4308, 0.125, 0.125]], "relaxed_in": "r²SCAN", "starting_structure": "a calculated one from the Materials Project"}, "values": {"mean_charges_e": {"Pb": 1.04, "Os": 2.22, "O": -1.09}, "charges_of_unlike_sites_e": {"O": {"from": -1.11, "to": -1.06}}, "mean_basin_volumes_Å3": {"Pb": 24.0, "Os": 11.2, "O": 11.3}}, "ground_state": {"method": "r²SCAN", "program": "our DFT code", "energy_above_hull_meV_per_atom": 71, "magnetic_order": "antiferromagnetic"}, "notes_on_the_results": {"notes": ["The remaining notes are on the crystal's structure and ground state.", "In its magnetic order, a distortion shifts atoms by up to 0.06 Å, which is averaged out in the structure that is given."]}, "run_times": {"this_property": ["Our DFT code, r²SCAN single point with Bader charges (40 atoms, 245 k-points, spin-polarised): 2.2 min on 16 vCPUs (AMD EPYC)."]}}